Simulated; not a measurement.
{"material": "amorphous Ti₅₅N₂₅Si₂₀", "nominal_atomic_percent": {"N": 25, "Si": 20, "Ti": 55}, "how_its_cells_were_made": "The learned potential PET-MAD-S 1.6 cooled 6 melts of about 100 atoms (starting temperature 2700 to 3100 K) at 60 to 200 K/ps, with its pressure corrected to DFT's, to 45% of their starting temperature, and then to 300 K in a few ps. VASP, in r²SCAN at one k-point, without spin, then relaxed each glass's atoms and volume at 0 K. Springs keep nitrogen atoms from pairing while a cell is hot, so a real melt might lose that nitrogen as gas. So fast a quench leaves more disorder than a real glass has, and the composition may really crystallise or unmix. A quench can leave far fewer Si–N bonds than a sputtered film has.", "cell": "Number 6 of 6. One cell's values scatter about the glass's.", "atoms_in_the_cell": {"N": 26, "Si": 20, "Ti": 56}, "structure": {"method": "A learned potential's quench, relaxed in r²SCAN by VASP.", "cubic_cell_side_angstrom": 11.021, "positions_angstrom": {"N": [[9.6, 3.34, 3.74], [0.89, 2.28, 4.28], [2.31, 3.43, 10.77], [7.0, 9.34, 4.17], [1.89, 7.96, 2.17], [8.44, 1.48, 6.4], [7.13, 4.17, 7.02], [4.35, 8.92, 0.7], [4.23, 9.01, 3.59], [10.21, 0.25, 2.83], [4.67, 8.47, 8.83], [7.51, 9.71, 7.81], [10.88, 6.52, 0.42], [7.56, 7.36, 6.27], [4.54, 4.18, 8.95], [6.53, 6.78, 3.63], [9.94, 7.16, 3.26], [10.0, 8.86, 10.69], [1.93, 5.57, 8.66], [1.94, 9.49, 8.32], [10.3, 6.7, 7.58], [1.0, 3.59, 7.04], [6.82, 2.26, 8.71], [8.97, 5.4, 5.17], [4.04, 0.23, 9.71], [5.12, 2.2, 0.1]], "Si": [[1.66, 5.24, 4.25], [9.52, 0.97, 9.83], [7.16, 1.5, 3.93], [5.61, 3.46, 4.46], [10.09, 4.76, 0.71], [9.93, 9.66, 5.32], [1.05, 10.15, 6.75], [4.36, 6.51, 6.25], [2.83, 4.83, 2.21], [3.73, 2.0, 6.54], [1.53, 8.27, 5.52], [4.88, 10.81, 6.23], [0.2, 2.19, 8.42], [7.64, 6.83, 9.59], [7.38, 4.28, 1.02], [7.4, 9.51, 0.97], [5.91, 6.03, 0.28], [7.23, 0.66, 1.69], [3.58, 0.95, 2.64], [1.32, 10.91, 0.31]], "Ti": [[3.18, 9.38, 9.98], [2.99, 7.36, 3.77], [9.13, 8.39, 7.28], [0.56, 6.38, 2.3], [5.56, 8.27, 4.96], [3.49, 6.98, 0.91], [1.14, 7.45, 8.07], [5.66, 10.37, 8.53], [8.59, 5.65, 7.17], [5.76, 8.3, 10.49], [6.37, 1.93, 6.72], [7.19, 2.07, 10.62], [9.89, 0.32, 7.3], [2.94, 2.92, 4.08], [3.03, 9.59, 1.99], [10.7, 6.66, 5.31], [3.87, 6.27, 8.95], [5.46, 5.32, 2.7], [1.52, 5.33, 10.71], [3.1, 1.61, 0.18], [2.94, 10.32, 4.71], [9.85, 10.57, 0.9], [9.0, 5.19, 3.11], [6.3, 7.83, 7.7], [0.43, 2.56, 10.92], [2.46, 0.52, 8.41], [7.53, 10.57, 5.93], [0.17, 9.04, 3.21], [1.0, 0.95, 2.7], [8.13, 3.43, 5.28], [6.68, 5.71, 5.31], [2.19, 5.27, 6.6], [3.55, 8.79, 7.2], [9.27, 7.77, 1.32], [1.29, 1.72, 6.12], [8.68, 2.73, 8.0], [5.52, 2.45, 2.05], [0.38, 3.6, 2.67], [5.2, 10.94, 0.43], [8.31, 9.47, 9.65], [0.15, 9.82, 9.31], [5.74, 8.15, 2.33], [4.94, 4.23, 6.93], [10.8, 3.96, 5.39], [2.49, 3.49, 8.69], [4.87, 2.05, 9.08], [6.6, 4.51, 9.07], [0.85, 8.35, 0.46], [10.98, 4.8, 8.26], [5.54, 10.68, 3.62], [8.32, 7.79, 4.41], [9.86, 1.36, 4.62], [10.08, 7.09, 9.68], [8.48, 10.29, 3.26], [9.09, 2.21, 2.14], [4.26, 4.11, 10.98]]}}, "density": {"method": "The volume that VASP's r²SCAN gave after the learned potential's quench.", "known_error": "Against 31 measured amorphous metals it was 3% high on average, and its root-mean-square error in a change was 9%.", "g_per_cm3": 4.47}, "resistivity": {"method": "Calculated by the Kubo–Greenwood formula, in r²SCAN without spin, by our plane-wave PAW DFT code, at 500 eV on a shifted 3×3×3 mesh. The formula's delta function is broadened to a half-width of 0.1 eV at 1/e of its height. The conductivity is averaged over the axes. The structure is VASP's relaxed one, with no thermal motion, so the temperature enters only by the Fermi function. Spin–orbit coupling, localisation beyond the cell, and a real sample's impurities, voids and surfaces are left out.", "known_error": "It narrowly missed our bar on 93 measured amorphous metals with under 40% of Mn, Fe and Co. It was about 10% low on average, and the root-mean-square error of the logarithm was 26% (32% among films), against 53% for one constant. By a split made afterwards, the 71 that are based on transition metals give 21% against 28%, with 83% of clearly different pairs in the right order, where our bar is 85%. All ten that measure over 300 µΩ cm came out at 0.4 to 0.7 of that. Only one of the 93 held nitrogen, and none was a boride or phosphide of an early transition metal.", "at_300_k_microohm_cm": 227.0, "at_other_broadenings_microohm_cm": {"0.05 eV": 230.0, "0.2 eV": 225.0, "0.4 eV": 216.0}, "notes_on_the_results": {"cautions": ["The ten checked alloys that were calculated at over 200 µΩ cm came out at 0.5 to 1.4 of their measured values, and mostly too low."]}}, "density_of_states": {"method": "Our sums over the same levels, in r²SCAN without spin, by our plane-wave PAW DFT code, each broadened by exp(−x²/s²) with s = 0.15 eV, and counting both spins.", "known_error": "It wasn't checked against measurements. A measured Sommerfeld coefficient is larger than the bare one, by the electrons' coupling to vibrations and spins.", "at_the_fermi_level_per_ev_and_atom": 0.51}, "run_times": ["r²SCAN ground state and Kubo–Greenwood sums in our DFT code (102 atoms): 144 s on 16 vCPUs (AMD EPYC)."]}